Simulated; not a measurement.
{"formula": "SnTe", "space_group": "Fm-3m", "property": "the optical frequencies, with the atoms that move in each", "method": {"name": "lattice dynamics at Γ, starting from the crystal as relaxed in RPBE", "program": "our DFT code", "run_in": "RPBE", "as_run": ["Our DFT code calculated the vibrations at Γ by perturbation theory in RPBE, for the relaxed crystal."], "by_quantity": ["highest phonon at Γ without LO–TO splitting: RPBE; negative for an imaginary frequency, so the structure is unstable in this method"], "in_general": "The harmonic frequencies at the zone centre of the primitive cell are calculated in the ground state's own method and magnetic order, for a metal or an insulator. They leave out the longitudinal shift, anharmonicity and the rest of the zone, so they can't show that a crystal is stable. Against 15 or more crystals' measurements, r²SCAN's and HSE06's highest frequency was typically 2 or 3% off, more if soft. Our DFT code gives the force constants, or VASP the forces on displaced atoms, from which our own scripts take them. The scripts impose the crystal's symmetry and the acoustic sum rule, and find the modes.", "caveats": ["An imaginary frequency means that in RPBE the crystal would distort along that vibration."]}, "notes": ["Our DFT code calculated the vibrations at Γ by perturbation theory in RPBE, for the relaxed crystal."], "caution": "Some of these results are doubtful; see the notes after them.", "values": {"lowest_optical_vibration_at_Γ_in_cm⁻¹": -55, "highest_vibration_at_Γ_without_the_longitudinal_shift_in_cm⁻¹": -55}, "structure": {"cell": {"a": 6.486}, "sites": [["Sn", "4a", 0, 0, 0], ["Te", "4b", 0.5, 0.5, 0.5]], "relaxed_in": "RPBE", "starting_structure": "a measured one from the Crystallography Open Database"}, "notes_on_the_results": {"notes": ["Optical vibrations at Γ in cm⁻¹: 55i (×3). Its kinetic energy is 52% Sn and 48% Te. In a polar crystal these are the transverse frequencies.", "An imaginary frequency means that in RPBE the crystal would distort along that vibration. Moving the atoms along the vibration at 55i cm⁻¹ would lower the space group to I4mm, R3m or Imm2, or further, depending on how its components are combined.", "With an imaginary vibration, no element's frequency in step with its copies is given, nor the root mean square of all."]}, "run_times": {"this_calculation": ["Our DFT code, RPBE DFPT Γ-point phonons with their ground state (2 atoms, 8×8×8 k-mesh): 18 s on 4 vCPUs (Intel Xeon)."]}}